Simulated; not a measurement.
{"formula": "NiCr(PO4)2", "space_group": "P2_1/m", "property": "effective masses", "method": {"name": "r²SCAN+U without spin–orbit coupling or phonons, as the bare bands' conductivity masses, averaged over each edge's carriers at 300 K", "program": "The DFT code and BoltzTraP2 26.3.1"}, "notes": ["A carrier's mass is the harmonic mean over directions.", "The distance to the next band is the least at one k-point, among the states within 0.1 eV of the edge.", "The moments are held in their order, which a real crystal may have lost at 300 K. Another order, even of nearly the same energy, can halve or double a heavy mass.", "Values are capped at 50 mₑ. A heavier mass is only rough, and the interpolation's noise can make it far too light.", "These masses can depend strongly on the U, and with the same U two codes differed by a quarter in one of our tests. Real carriers in such a crystal may hop as small polarons, which are left out.", "The remaining notes are on the crystal's structure and ground state.", "In our tests on oxides, the gap in r²SCAN with a U missed measured ones by 0.5 eV on average, and was about as often too wide as too narrow.", "r²SCAN+U can choose the wrong magnetic order, or give one to a crystal that really has none."], "caution": "Some of these results are doubtful; see the notes after them.", "values": {"electron_mass_mₑ": 5.5, "electron_masses_by_direction_mₑ": {"along a": 2.1, "normal to the ab plane": 16, "along b": "over 50"}, "electron_density_of_states_mass_mₑ": 7.0, "effective_density_of_conduction_states_at_300_K_per_cm3": 4.6e+20, "distance_to_the_next_conduction_band_of_its_spin_eV": 0.0, "hole_mass_mₑ": 6.0, "hole_masses_by_direction_mₑ": {"along c": 3.2, "along a": 5.3, "along b": "over 50"}, "hole_density_of_states_mass_mₑ": 5.0, "effective_density_of_valence_states_at_300_K_per_cm3": 2.8e+20, "distance_to_the_next_valence_band_of_its_spin_eV": 0.07}, "structure": {"cell": {"a": 4.744, "b": 5.689, "c": 9.749, "beta": 88.81}, "sites": [["Ni", "2e", 0.048, 0.25, 0.2319], ["Cr", "2e", 0.4677, 0.25, 0.7288], ["P", "2e", 0.5845, 0.25, 0.4078], ["P", "2e", 0.8813, 0.25, 0.9061], ["O", "2e", 0.1949, 0.25, 0.8676], ["O", "2e", 0.2708, 0.25, 0.3975], ["O", "2e", 0.6565, 0.25, 0.5627], ["O", "2e", 0.8383, 0.25, 0.0574], ["O", "4f", 0.2765, 0.5447, 0.1692], ["O", "4f", 0.2655, 0.5374, 0.6642]], "relaxed_in": "r²SCAN+U (U = 2.4 eV on Ni and 1 eV on Cr)", "starting_structure": "a calculated one from the Materials Project"}, "ground_state": {"method": "r²SCAN+U", "program": "dft", "energy_above_hull_meV_per_atom": 66, "magnetic_order": "antiferromagnetic"}, "notes_on_the_results": {"notes": ["Electrons: 2.09 mₑ along a, 15.5 normal to the ab plane and 190 along b, with a harmonic mean of 5.47. Their density-of-states mass, with all bands and valleys, is 6.98 mₑ. At the edge's own wavevector, the next band of its spin lies 0.11 eV higher. Among the states within 0.1 eV of the edge, that vertical distance falls to zero.", "Holes: 3.23 mₑ along c, 5.30 along a and 240 along b, with a harmonic mean of 5.97. Their density-of-states mass, with all bands and valleys, is 5.02 mₑ. At the edge's own wavevector, the next band of its spin lies 0.22 eV lower. Among the states within 0.1 eV of the edge, that vertical distance falls to about 0.07 eV.", "The gap of these bands, 0.38 eV, is well under HSE06's, 1.69, but HSE06 can overstate the gaps of such compounds, so either may be the nearer.", "The real crystal may be a metal, without these band edges.", "The magnetic cell is twice as large as the crystal's primitive cell. That folds the bands, so the next band can be the same one, brought from another wavevector.", "The remaining notes are on the crystal's structure and ground state.", "In its magnetic order, a distortion shifts atoms by up to 0.04 Å, which is averaged out in the structure that is given."], "on_the_method": {"known_error": "We have no test on magnets or on bands as narrow as its electrons' and holes', whose masses depend strongly on the functional and the U, and whose real carriers often hop as small polarons."}}, "run_times": {"this_property": ["r²SCAN+U single point with band energies, 8 runs (48 atoms, 72 k-points, spin-polarised): from 2.9 min (bands at 55 k-points) to 6.4 min (bands at 160 k-points) on 16 vCPUs, summing to 32 min.", "BoltzTraP2, band interpolation and Boltzmann transport (48 atoms, 16 bands, 507 irreducible k-points): 7 s on 4 vCPUs (AMD EPYC).", "Together these used 8.6 vCPU-hours."]}}